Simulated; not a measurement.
{"formula": "Mo3PdN", "space_group": "Pm-3m", "property": "plasma frequency and Fermi velocity", "method": {"name": "r²SCAN", "program": "The DFT code and BoltzTraP2 26.3.1", "known_error": "In our tests on 28 metals, its plasma frequencies missed the measured ones by 13% in the median and were mostly too high, most of all in the magnets Fe and FeSn, at 1.7 and 2.6 times the measured."}, "notes": ["BoltzTraP2 interpolated the bands from 280 irreducible k-points. The sums over the Fermi surface are at 300 K, without spin–orbit coupling. The plasma frequency is Drude's, unscreened. All electrons are taken to have one mean free path λ, which isn't calculated. Correlations that make electrons heavier are left out."], "values": {"plasma_frequency_eV": 5.68, "rms_fermi_velocity_1e5_m_per_s": 4.89, "resistivity_times_mean_free_path_1e-16_ohm_m2": 7.76}, "structure": {"cell": {"a": 4.082}, "sites": [["Mo", "3c", 0, 0.5, 0.5], ["Pd", "1a", 0, 0, 0], ["N", "1b", 0.5, 0.5, 0.5]], "relaxed_in": "r²SCAN", "starting_structure": "a calculated one from the Open Quantum Materials Database"}, "ground_state": {"method": "r²SCAN", "program": "dft", "energy_above_hull_meV_per_atom": 113, "magnetic_order": "none"}, "notes_on_the_results": {"notes": ["On their own k-mesh, these sums have 0.70 states per eV and atom at the Fermi level."]}, "run_times": {"this_property": ["r²SCAN single point with band energies, 5 runs (5 atoms, 686 k-points): from 7 s (bands at 280 k-points) to 21 s (bands at 320 k-points) on 4 vCPUs (Intel Xeon), summing to 68 s.", "BoltzTraP2, band interpolation and Boltzmann transport, 3 runs (5 atoms, 6 bands): from 5 s (55 irreducible k-points) to 8 s (280 irreducible k-points) on 4 vCPUs (AMD EPYC), summing to 19 s.", "Together these used 5.8 vCPU-minutes."]}}